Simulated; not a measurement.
{"formula": "P4O7", "space_group": "P2_1/c", "property": "refractive index and optical absorption", "method": {"name": "r²SCAN+rVV10 by independent particles, moved to HSE06's gap, without excitons, local fields, phonons or spin–orbit coupling", "program": "dft", "known_error": "In our tests on three crystals of molecules or rare-gas atoms the refractive index was 6 to 9% too high, partly because their relaxed cells are denser than the measured ones."}, "notes": ["The onsets rest on HSE06's gap, which is too narrow in such crystals, and leave out excitons, which lower a real edge and so take back much of that error, or reverse it. In our two tests, that gap lay 0.3 and 0.4 eV above the measured edge of absorption.", "Coordinates of k are in the reciprocal axes of the conventional cell.", "The remaining notes are on the crystal's structure and ground state.", "In a crystal of molecules, the gap in r²SCAN+rVV10 was typically 35 to 45% narrower than by G₀W₀ in our tests."], "values": {"refractive_index_at_long_wavelengths": 1.74, "electronic_permittivity": 3.03, "refractive_index_at_589_nm": 1.77, "refractive_index_at_589_nm_by_polarisation": {"nearly perpendicular to the bc plane": 1.74, "along b": 1.78, "at 6° from c": 1.79}, "birefringence_at_long_wavelengths": 0.05, "birefringence_at_589_nm": 0.054, "abbe_number": 38, "onset_of_direct_absorption_at_1_per_μm_eV": 5.31, "onset_above_band_gap_eV": 0.16, "onset_of_direct_absorption_at_10_per_μm_eV": 5.5, "direct_absorption_at_589_nm_per_μm": 0, "efficiency_of_an_ideal_solar_cell_0.5_μm_thick_by_direct_absorption_percent": 0.0}, "structure": {"cell": {"a": 6.62, "b": 9.667, "c": 10.916, "beta": 119.33}, "sites": [["P", "4e", 0.0183, 0.2099, 0.0178], ["P", "4e", 0.2121, 0.6052, 0.8827], ["P", "4e", 0.3551, 0.6026, 0.1783], ["P", "4e", 0.4663, 0.6601, 0.5521], ["O", "4e", 0.0141, 0.1818, 0.6383], ["O", "4e", 0.107, 0.6848, 0.1188], ["O", "4e", 0.1797, 0.5193, 0.7652], ["O", "4e", 0.2022, 0.6125, 0.5088], ["O", "4e", 0.3008, 0.5249, 0.0273], ["O", "4e", 0.3975, 0.7253, 0.9209], ["O", "4e", 0.4816, 0.2298, 0.3216]], "relaxed_in": "r²SCAN+rVV10", "starting_structure": "a measured one from the Crystallography Open Database"}, "ground_state": {"method": "r²SCAN+rVV10", "program": "dft", "energy_above_hull_meV_per_atom": 120, "magnetic_order": "none"}, "notes_on_the_results": {"notes": ["Every transition is moved up by 1.00 eV, which makes the least direct gap 5.28 eV, as in HSE06. The band gap in HSE06 is 5.15 eV, and without phonons nothing is absorbed between the two.", "The transition across r²SCAN+rVV10's least direct gap, at the zone-boundary point k = (0.5, 0, 0), is weak: its Kane energy 2|p|²/m is 0.19 eV, as a mean over polarisations. The first transition at that point whose mean Kane energy is 1 eV or more lies 0.70 eV higher.", "Some polarisation reaches 1 per μm at 5.28 eV, and at 5.37 eV all of them do, a spread of 0.09 eV. The first polarisation lies at 30° from a and the last at 42° from a, 71° apart.", "Up to 12 eV, the mean ε₂, smoothed by 0.1 eV, has peaks of 2.6 at 6.2 eV, 3.1 at 8.0 eV and 2.7 at 9.1 eV.", "The remaining notes are on the crystal's structure and ground state.", "Its volume ends 8% smaller than in the measured structure from which it began. The calculation leaves out thermal and zero-point expansion."]}, "run_times": {"this_property": ["HSE06 single point with band energies (44 atoms, 12 k-points, bands at 6 k-points): 29 s on 16 vCPUs (Intel Xeon 6975P-C).", "r²SCAN+rVV10 single point with independent-particle optics (44 atoms, 36 k-points, 255 bands, k·p interpolation between the k-points): 54 s on 16 vCPUs (Intel Xeon).", "r²SCAN+rVV10 single point with independent-particle optics (44 atoms, 36 k-points, 1 k-point for the optics, 75 empty bands): 49 s on 16 vCPUs (Intel Xeon).", "Together these used 35 vCPU-minutes."]}}